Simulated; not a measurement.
{"formula": "C22H26Cd2N8O18", "space_group": "P-1", "property": "orbital make-up of the electronic states", "method": {"name": "r²SCAN+rVV10, with Löwdin's projections of the states", "program": "our DFT code", "known_error": "In our tests on 61 crystals, our DFT code and VASP agreed within 0.05 eV on a centre and 1 point on a share nine times in ten, but another choice of orbitals often changes a share by 10 to 60% of itself, and typically moves a centre by 0.1 eV, or by 0.3 for an early metal's d and 0.7 for a metal's p."}, "notes": ["Our DFT code projects the states on free atoms' orbitals, made orthogonal by Löwdin's method, and our own script averages over energy, so counts and shares are approximate.", "A shell's centre is the mean energy of the middle 80% of its filled states, over all its element's atoms, and its marks are the means around their 10% and 90% points. Its count includes its share of the bonds, so a formally empty shell has one too.", "What a shell has below the lowest energy that is counted, as in the 2s bands of N, O and F, is left out, so its count can be short.", "In our tests against measurement (in arXiv:1505.05245 and arXiv:2007.11150), r²SCAN put the d states of Zn and Cd 1.6 to 3.2 eV too high.", "Energies are from the valence-band top, and states are counted down to −12 eV, or −17 for Cd 4d. A shell may have gaps between its marks, so its centre is a mean and needn't be a level. Weight in a distant band can pull a mark far out, and the centre too.", "The shares of the highest filled and the lowest empty state are means over any states that are degenerate with them. Those within 0.3 eV can differ, since a flatter band nearby can outweigh that state.", "The rest of the states lies in shells that aren't named, such as most elements' outer s, or in no orbital, as between the atoms. Most metals' empty p shells aren't projected on, so their neighbours' counts and shares take in part of that weight.", "The remaining notes are on the crystal's structure and ground state.", "The gap in r²SCAN+rVV10 is typically 20 to 30% too narrow, by our tests."], "structure": {"cell": {"a": 7.951, "b": 9.981, "c": 10.488, "alpha": 115.3, "beta": 96.28, "gamma": 91.24}, "sites": [["Cd", "2i", 0.0346, 0.0865, 0.2957], ["C", "2i", 0.1035, 0.7917, 0.2007], ["C", "2i", 0.1243, 0.5409, 0.1988], ["C", "2i", 0.1444, 0.297, 0.2108], ["C", "2i", 0.156, 0.6362, 0.1375], ["C", "2i", 0.1786, 0.3974, 0.1428], ["C", "2i", 0.2363, 0.5869, 0.0155], ["C", "2i", 0.2604, 0.3472, 0.022], ["C", "2i", 0.2539, 0.6954, 0.5884], ["C", "2i", 0.2845, 0.4423, 0.9593], ["C", "2i", 0.4236, 0.7874, 0.4937], ["C", "2i", 0.4689, 0.4199, 0.4499], ["O", "2i", 0.0234, 0.1791, 0.7327], ["O", "2i", 0.0661, 0.3425, 0.3167], ["O", "2i", 0.1895, 0.8876, 0.1813], ["O", "2i", 0.1799, 0.9513, 0.8849], ["O", "2i", 0.193, 0.1224, 0.5049], ["O", "2i", 0.1979, 0.1673, 0.1585], ["O", "2i", 0.3584, 0.4597, 0.7594], ["O", "2i", 0.4264, 0.2668, 0.7923], ["O", "2i", 0.5009, 0.025, 0.1722], ["N", "2i", 0.1809, 0.804, 0.5709], ["N", "2i", 0.2885, 0.8626, 0.5109], ["N", "2i", 0.3618, 0.3854, 0.8277], ["N", "2i", 0.4067, 0.681, 0.5408], ["H", "2i", 0.0578, 0.578, 0.2915], ["H", "2i", 0.1258, 0.1583, 0.5842], ["H", "2i", 0.1748, 0.0259, 0.982], ["H", "2i", 0.2006, 0.6284, 0.6341], ["H", "2i", 0.2312, 0.0265, 0.5011], ["H", "2i", 0.2597, 0.66, 0.9662], ["H", "2i", 0.2965, 0.9627, 0.8655], ["H", "2i", 0.3005, 0.2356, 0.9749], ["H", "2i", 0.3505, 0.3879, 0.4764], ["H", "2i", 0.4121, 0.0833, 0.156], ["H", "2i", 0.4491, 0.4072, 0.3406], ["H", "2i", 0.4371, 0.9445, 0.178], ["H", "2i", 0.4656, 0.1956, 0.55]], "relaxed_in": "r²SCAN+rVV10", "starting_structure": "a measured one from the Crystallography Open Database"}, "values": {"filled_shells": {"Cd 4d": {"electrons_per_atom": 10.0, "centre_eV": -5.72, "lower_mark_eV": -6.5, "upper_mark_eV": -3.9}, "C 2p": {"electrons_per_atom": 2.5, "centre_eV": -4.89, "lower_mark_eV": -9.5, "upper_mark_eV": -0.9}, "O 2p": {"electrons_per_atom": 4.8, "centre_eV": -3.04, "lower_mark_eV": -7.3, "upper_mark_eV": -0.5}, "N 2p": {"electrons_per_atom": 2.9, "centre_eV": -4.77, "lower_mark_eV": -9.5, "upper_mark_eV": -1.0}, "H 1s": {"electrons_per_atom": 0.5, "centre_eV": -5.97, "lower_mark_eV": -8.8, "upper_mark_eV": -3.3}}, "shares_within_0.3_eV_of_the_valence_band_top_percent": {"O 2p": 85, "C 2p": 8, "Cd 4d": 3, "N 2p": 2, "the rest": 3}, "shares_within_0.3_eV_of_the_conduction_band_bottom_percent": {"O 2p": 39, "C 2p": 33, "N 2p": 24, "the rest": 3}, "shares_of_the_highest_filled_state_percent": {"O 2p": 78, "C 2p": 14, "Cd 4d": 3, "N 2p": 2, "the rest": 2}, "shares_of_the_lowest_empty_state_percent": {"O 2p": 40, "C 2p": 32, "N 2p": 24, "H 1s": 1, "the rest": 3}}, "ground_state": {"method": "r²SCAN+rVV10", "program": "our DFT code", "energy_above_hull_meV_per_atom": 262, "magnetic_order": "none"}, "run_times": {"this_property": ["Our DFT code, r²SCAN+rVV10 single point with density of states (76 atoms, 36 k-points, 294-point k-mesh for the density of states): 4.5 min on 16 vCPUs (AMD EPYC)."]}}